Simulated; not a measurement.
{"formula": "Ba2PdPH", "space_group": "P2_1/m", "property": "electric field gradients and quadrupole couplings", "method": {"name": "r²SCAN+rVV10", "program": "dft", "known_error": "In our tests on 74 crystals, 83 quadrupole couplings of various elements lay typically 10% from the measured ones, and within 25% four times in five, though small ones can be far off."}, "notes": ["The gradients are for atoms at rest. Vzz is the tensor's principal value of largest size. A coupling is the size of eQVzz/h, for the isotope's tabulated quadrupole moment Q (Stone, IAEA, INDC(NDS)-0833, 2021). A site's number counts its element's sites in the structure's order.", "Our tests had no ²H."], "caution": "The crystal's structure or ground state is in some doubt; see the notes after the results.", "values": {"sites": {"Ba1": {"Vzz_1e21_V_per_m2": 2.35, "asymmetry": 0.2, "Vzz_axis": "at 76° to the line to its nearest atom, an H", "isotope": "137Ba", "quadrupole_coupling_size_MHz": 13.4, "highest_NQR_line_MHz": 6.75}, "Ba2": {"Vzz_1e21_V_per_m2": 5.6, "asymmetry": 0.6, "Vzz_axis": "along a", "isotope": "137Ba", "quadrupole_coupling_size_MHz": 31.9, "highest_NQR_line_MHz": 16.9}, "Pd": {"Vzz_1e21_V_per_m2": null}, "P": {"Vzz_1e21_V_per_m2": -3.75, "asymmetry": 0.18}, "H": {"Vzz_1e21_V_per_m2": 0.68, "asymmetry": 0.1, "isotope": "2H", "quadrupole_coupling_size_MHz": 0.047, "highest_NQR_line_MHz": 0.036}}}, "structure": {"cell": {"a": 6.776, "b": 4.454, "c": 8.716, "beta": 108.14}, "sites": [["Ba", "2e", 0.223, 0.25, 0.4169], ["Ba", "2e", 0.2485, 0.25, 0.9519], ["Pd", "2e", 0.5594, 0.25, 0.7611], ["P", "2e", 0.6444, 0.25, 0.291], ["H", "2e", 0.8305, 0.25, 0.8381]], "relaxed_in": "r²SCAN+rVV10", "starting_structure": "a calculated one from the Alexandria database"}, "ground_state": {"method": "r²SCAN+rVV10", "program": "dft", "energy_above_hull_meV_per_atom": 33, "magnetic_order": "none"}, "notes_on_the_results": {"notes": ["In 10²¹ V/m², Vzz comes out as +27.9 (asymmetry 0.11) at Pd. That isn't given as a value, since it's what is left of large parts that cancel, on which our codes have disagreed.", "The remaining notes are on the crystal's structure and ground state.", "In r²SCAN+rVV10, a gap as narrow as this crystal's is often half the real one, or less."]}, "run_times": {"this_property": ["r²SCAN+rVV10 single point with electric field gradients (10 atoms, 144 k-points): 35 s on 4 vCPUs (Intel Xeon)."]}}